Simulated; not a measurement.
{"formula": "Rb2S2", "space_group": "P-62m", "property": "point defect", "of": {"defect": "Rb vacancy", "site": ["Rb", "3g", 0.6408, 0, 0.5]}, "method": {"name": "r²SCAN+rVV10 supercell at one k-point, searched from several starting structures in PBEsol, corrected for its size, and set against HSE06's band edges", "program": "VASP 6.6.1, with our DFT code for the band edges and the permittivity, and pydefect 0.10.1 for the correction", "known_error": "This sort of defect wasn't checked systematically, but donors' levels deeper than 0.1 eV were 0.4 eV from measured ones on average, and anion vacancies' 0.6 eV, and localised holes were up to 0.8 eV too deep; formation energies were 0.5 eV off for Schottky and Frenkel pairs, nearly all in halides, and a like calculation of neutral oxygen vacancies was 0.8 eV off."}, "notes": ["Charges from +3 to −1 were calculated, in a supercell of 48 atoms whose images lie 10.7 Å apart. There, at one mean-value k-point, away from Γ, VASP relaxed twelve defect structures with PBEsol, and then, with r²SCAN+rVV10, the best at each charge that the defect held. A relaxation stops, often at its first step in the second functional, once it is predicted to gain under 4 meV more in the first or 8 meV in the second, and that gain is counted. One that runs out of steps may have up to 50 meV left. The size correction (after Kumagai and Oba) uses a static permittivity of 4.7 to 6.4 by axis. Of two sites it is on the one that is lowest at a charge of +1, by 0.10 eV in PBEsol. Its other charges were started only there, and on another site its levels may differ.", "The remaining notes are on the crystal's structure and ground state.", "The gap in r²SCAN+rVV10 is typically 20 to 30% too narrow, by our tests."], "caution": "Some of these results are doubtful; see the notes after them.", "structure": {"cell": {"a": 8.855, "c": 5.981}, "sites": [["Rb", "3f", 0.3054, 0, 0], ["Rb", "3g", 0.6408, 0, 0.5], ["S", "2e", 0, 0, 0.3228], ["S", "4h", "1/3", "2/3", 0.1786]], "relaxed_in": "r²SCAN+rVV10", "starting_structure": "a calculated one from the Materials Project"}, "values": {"host_band_gap_eV": 2.67, "stable_charges": [0, -1], "further_charges_may_be_stable": true, "transition_levels": [{"charges": "0/-1", "above_valence_band_eV": 1.42, "below_conduction_band_eV": 1.26, "kind": "hole localised at the defect"}], "formation_energy_with_fermi_level_at_valence_band_top_eV": {"0": 0.68, "-1": 2.1}, "formation_energy_with_fermi_level_in_mid_gap_eV": 0.68, "growth_for_these_energies": {"favours_the_defect": "most", "chemical_potentials_from_elements_at_0_K_eV": {"Rb": -1.74}, "in_equilibrium_with": ["solid Rb₂S₃ from the Materials Project"]}, "opposite_growth": {"chemical_potentials_from_elements_at_0_K_eV": {"Rb": -1.48}, "in_equilibrium_with": ["solid Rb₂S from the Materials Project"], "adds_to_formation_energy_eV": 0.26}, "unpaired_electrons": {"0": 1, "-1": 0}, "capture_of_a_carrier": {"charge_before": 0, "captures": "electron", "zero_phonon_line_eV": 1.26, "relaxation_energy_eV": 0.54, "mean_phonon_energy_meV": 47, "huang_rhys_factor": 11.5, "classical_barrier_to_nonradiative_capture_eV": 0.23, "emission_peak_if_radiative_eV": 0.71, "emission_width_at_300_K_eV": 0.44}}, "ground_state": {"method": "r²SCAN+rVV10", "program": "our DFT code", "energy_above_hull_meV_per_atom": 0, "magnetic_order": "none"}, "notes_on_the_results": {"notes": ["Aligned by the mean electrostatic potential, HSE06's valence-band top lies 0.43 eV below r²SCAN+rVV10's, and its conduction-band bottom 0.40 eV above r²SCAN+rVV10's, whose gap is 1.85 eV with the supercell's settings. Unless it is said below, a deep level stays put while those edges move, so its depth changes by that edge's shift.", "At the level (0/−1) the hole is localised on a bonded pair of S that were 2.10 Å apart. Its energy is taken from the orbital that it empties, in the distorted cell with that orbital filled, since r²SCAN would spread it out, and moves with the valence-band top from r²SCAN to HSE06. It isn't known whether the defect can turn positive, since no starting structure put a second hole into the first one's distortion.", "At a charge of −1, its 6 nearest S (at first 3.35 to 3.43 Å away) move by 0.1 to 0.4 Å outwards. At a charge of 0 the defect has the localised hole. It is shared by two S that were already bonded, and hold 44% of its orbital each. Their bond shortens from 2.10 to 1.99 Å. The first S's 5 bonds to Rb, of 3.27 to 3.31 Å, lengthen by between 0.10 and 0.15 Å.", "At a charge of 0 the defect can capture an electron from the conduction-band bottom, which frees 1.26 eV. The atoms then move, by 3.7 amu^½ Å in mass-weighted distance, and give 0.54 eV to phonons, so the emission peaks at 0.71 eV. Of that relaxation, 0.21 eV is the correction for the cell's size, mostly for the ions' polarisation beyond it. The motion and its forces are only those within the cell. By the forces that set off that motion, the phonons' mean energy is 47 meV, and so the Huang–Rhys factor is 12. That makes the band 0.38 eV wide at half its height in the cold, and 0.44 eV at 300 K. The two states' parabolas cross 0.23 eV up, which is the classical barrier to capture without light. Any error in HSE06's gap passes into these energies. Stiff modes rule the phonons' mean energy, so the Huang–Rhys factor is a lower bound. The electron is taken from its band's edge, though by this method it first traps itself in this crystal, by at least 0.64 eV, which would lower the zero-phonon line by as much. In our tests in GaN, this method's emission peaks were 0.15 to 0.9 eV too low.", "By this method a hole also traps itself in the perfect crystal, by 0.39 eV, so no more than the rest of its depth binds it to the defect.", "With the Fermi level less than 0.57 eV below the conduction-band bottom its energy is below zero, so it would form until it had pushed the Fermi level back.", "HSE06 often makes so wide a gap too narrow, by a few tenths of an eV or, in the widest, by over 2 eV, so levels may lie further from one edge or both than is given, and one just inside the true gap may be missed. The edges' error also passes into the formation energies of charged states, and of those with a shallow or localised carrier.", "Another form of this crystal is 1 meV per atom lower, so this one may be unstable to a distortion that this supercell can't hold."]}, "run_times": {"this_property": ["Our DFT code, r²SCAN single point, 2 runs (12 atoms): 10 s (36 k-points) and 16 s (175 k-points) on 4 vCPUs (AMD EPYC).", "Our DFT code, r²SCAN single point with band energies (12 atoms, 36 k-points, bands at 45 k-points): 9 s on 16 vCPUs (AMD EPYC).", "Our DFT code, r²SCAN single point with band energies, 2 runs (12 atoms, 36 k-points): 13 s (bands at 13 k-points) and 15 s (bands at 11 k-points) on 4 vCPUs (AMD EPYC).", "Our DFT code, HSE06 single point (12 atoms, 36 k-points): 38 s on 16 vCPUs (AMD EPYC).", "Our DFT code, r²SCAN single point with band energies (12 atoms, 80 k-points, bands at 4 k-points): 12 s on 4 vCPUs (AMD EPYC).", "Our DFT code, r²SCAN DFPT Γ-point phonons, permittivity and Born charges with their ground state (12 atoms, 45 k-points, further k-points of its own for the field's response): 40 s on 16 vCPUs (AMD EPYC).", "pydefect, finite-size charge corrections, 28 runs: 2 to 4 s each on 4 vCPUs, summing to 71 s.", "Its runs, timed or not, include those on the perfect crystal, and any on an element, but not those behind its hull of competing phases."]}}